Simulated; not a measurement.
{"formula": "Cs2SeS2", "space_group": "Cmc2_1", "property": "spin–orbit splittings at the band edges", "method": {"name": "r²SCAN with spin–orbit coupling", "program": "dft", "known_error": "In our tests on 11 semiconductors with no atom heavier than tellurium, r²SCAN's split-off energies were typically 5% under the measured ones (in Carrier and Wei, arXiv:cond-mat/0403409), while its gaps are usually too narrow, and its spin splittings have had only one test against measurement (Sakano et al., arXiv:1205.3005)."}, "notes": ["The bands, and so the gap, were made self-consistent with spin–orbit coupling, with no atom moved.", "Coordinates of k are in the reciprocal axes of the conventional cell.", "The remaining notes are on the crystal's structure and ground state.", "The gap in r²SCAN+rVV10 is typically 20 to 30% too narrow, by our tests."], "structure": {"cell": {"a": 7.65, "b": 11.099, "c": 8.014}, "sites": [["Cs", "4a", 0, 0.0693, 0], ["Cs", "4a", 0, 0.4001, 0.2119], ["Se", "4a", 0, 0.2863, 0.6759], ["S", "8b", 0.2296, 0.3333, 0.8354]], "relaxed_in": "r²SCAN+rVV10", "starting_structure": "a calculated one, made by putting other elements into a structure from the Materials Project or the Crystallography Open Database and relaxing it with the learned potential PET-OMat"}, "values": {"r²SCAN_gap_without_the_coupling_eV": 1.44, "r²SCAN_gap_with_the_coupling_eV": 1.44, "valence_top_at": "near k = (0.25, 1, 0)", "conduction_bottom_at": "near k = (0, 0.92, 0)", "valence_spin_splitting_meV": 9, "conduction_spin_splitting_meV": 5, "conduction_spin_splitting_coefficient_α_eV_Å": 0.12}, "ground_state": {"method": "r²SCAN+rVV10", "program": "dft", "energy_above_hull_meV_per_atom": 0, "magnetic_order": "none"}, "notes_on_the_results": {"notes": ["Without the coupling, neither edge is a threefold level that lies clear of the other bands, so no split-off energy is given.", "Spins at the valence edge: the band's two branches lie 8.7 meV apart. The edge is a valley away from the k-points at which time reversal makes them meet, so it has no linear coefficient.", "Spins at the conduction edge: the band's two branches lie 5.0 meV apart. The edge lies 0.047 Å⁻¹ from the zone-boundary point k = (0, 1, 0), where time reversal makes them meet, and under 1 meV lower than the band there. Near that point they part by 2αk, with a linear coefficient α of 0.12 eV Å along [1 0 0], 0.05 along [0 1 0], and next to nothing at right angles to both. The edge's offset is partly in a direction with less splitting, and parts the levels only as 0.021 Å⁻¹ would at the largest α. The spins circle round the point at right angles to k, in Rashba's pattern. Their component along any one axis makes up at most 83% of their squared length, with each direction of k weighted by its splitting squared. Rashba's pattern makes up 88% of the spins' squared length, with the same weights."]}, "run_times": {"this_property": ["r²SCAN single point, 2 runs (10 atoms): 6 s (36 k-points) and 12 s (128 k-points) on 4 vCPUs (AMD EPYC).", "r²SCAN single point with band energies, 2 runs (10 atoms, 36 k-points): 13 s (bands at 13 k-points) and 38 s (bands at 60 k-points) on 4 vCPUs (Intel Xeon).", "r²SCAN+SOC single point with band energies (10 atoms, 36 k-points, with a search for the band edges over many further k-points): 30 s on 16 vCPUs (Intel Xeon).", "Together these used 13 vCPU-minutes."]}}